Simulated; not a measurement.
{"formula": "La2OSe2", "space_group": "P2_1/c", "property": "effective masses", "method": {"name": "r²SCAN without spin–orbit coupling or phonons, as the bare bands' conductivity masses, averaged over each edge's carriers at 300 K", "program": "The DFT code and BoltzTraP2 26.3.1", "known_error": "In our tests against HSE06 with spin–orbit coupling, r²SCAN's mean masses were 8% off for the electrons of 12 semiconductors and 13% off for the holes of nine, which were mostly too light."}, "notes": ["A carrier's mass is the harmonic mean over directions.", "The distance to the next band is the least at one k-point, among the states within 0.1 eV of the edge.", "Coordinates of k are in the reciprocal axes of the conventional cell.", "The remaining notes are on the crystal's structure and ground state.", "The gap in r²SCAN is typically 20 to 30% too narrow, by our tests."], "structure": {"cell": {"a": 9.011, "b": 7.487, "c": 7.453, "beta": 99.47}, "sites": [["La", "4e", 0.0761, 0.1432, 0.3227], ["La", "4e", 0.3563, 0.5524, 0.2448], ["O", "4e", 0.1143, 0.0845, 0.6484], ["Se", "4e", 0.1762, 0.6359, 0.561], ["Se", "4e", 0.4213, 0.2243, 0.4719]], "relaxed_in": "r²SCAN", "starting_structure": "a calculated one from the Materials Project"}, "values": {"electron_mass_mₑ": 2.5, "electron_masses_by_direction_mₑ": {"along b": 1.6, "along c": 1.9, "normal to the bc plane": 31}, "electron_density_of_states_mass_mₑ": 4.6, "effective_density_of_conduction_states_at_300_K_per_cm3": 2.4e+20, "conduction_bottom_at": "near k = (0.47, 0.36, 0)", "distance_to_the_next_conduction_band_eV": 0.0, "hole_mass_mₑ": 1.3, "hole_masses_by_direction_mₑ": {"at 3° from c": 0.53, "along b": 3.5, "at 3° from the normal to the bc plane": 9.7}, "hole_density_of_states_mass_mₑ": 2.6, "effective_density_of_valence_states_at_300_K_per_cm3": 1.1e+20, "valence_top_at": "Γ", "distance_to_the_next_valence_band_eV": 0.1}, "ground_state": {"method": "r²SCAN", "program": "dft", "energy_above_hull_meV_per_atom": 0, "magnetic_order": "none"}, "run_times": {"this_property": ["r²SCAN single point with band energies, 6 runs (20 atoms, 3×3×3 k-mesh): from 17 s (bands at 40 k-points) to 61 s (bands at 320 k-points) on 16 vCPUs (AMD EPYC), summing to 4.5 min.", "r²SCAN single point with band energies (20 atoms, 3×3×3 k-mesh, bands at 1 k-point): 24 s on 4 vCPUs (AMD EPYC).", "BoltzTraP2, band interpolation and Boltzmann transport (20 atoms, 8 bands, 587 irreducible k-points): 20 s on 4 vCPUs (AMD EPYC).", "Together these used 75 vCPU-minutes."]}}